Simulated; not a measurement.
{"material": "amorphous Pr₀.₆Al₀.₄O₁.₅ on Si", "family": "amorphous insulators on silicon, germanium and other cubic channels", "design": {"channel": "Si", "host": "Pr", "guest": "Al", "share": 0.4, "nitrogen": 0}, "what": "band alignment of amorphous Pr₀.₆Al₀.₄O₁.₅ and Si(001), as the mean of 10 stacks", "method": "A stack is periodic, with two abrupt interfaces on Si(001), and has no native oxide, interlayer, hydrogen or fixed charge. The insulator has just enough extra anions to take the electrons of the faces' cut bonds. The insulator was melted and quenched between the faces by the learned potential PET-MAD, with every mass set to 25 u, under restraints that keep the channel whole, its back bonds free of anions, the anions apart and the film unpolarised. Then r²SCAN relaxed it for up to about eight steps at one k-point, with the channel's inner planes held, and lined up the two sides by the potentials at their atoms. The insulator's edges are medians over 6 cells of the glass alone, which PET-MAD quenched and r²SCAN relaxed. They are from PBE0 with 1/ε∞ of exact exchange, in one snapshot of PET-MAD's zero-point and 300 K vibrations. The channel's edges are HSE06's at r²SCAN's lattice, with the valence edge raised as spin–orbit coupling raises r²SCAN's. The code is our DFT code, but for the channel's lattice and spin–orbit shift and the glass's ε∞, which are VASP's. The optical permittivity is from r²SCAN in VASP.", "check_against_measurements": {"summary": "This method failed its check, against internal photoemission from one group on 12 channels and photoemission from seven groups on silicon. Between channels, a change in the insulator's conduction edge over the channel's valence edge was 0.68 eV off (root mean square), where 0.5 was allowed and predicting no change gives 0.70. A change of insulator was 0.69 eV off for electrons, against 0.64, and 0.87 for holes, against 0.92. Without silica, both were about twice as far off as predicting no change. Against internal photoemission, the conduction edges of insulators other than silica lay 0.5 eV too low on silicon, on average, and 0.5 eV too high on germanium. Barriers for holes were 0.7 eV too high on average, and Al₂O₃'s and HfO₂'s on silicon 0.9 to 2.3 eV too high. Nine of the alloy channels weren't compared, SiGe among them. The channel's gap, which the barrier for electrons subtracts, is unchecked, as are the density, the permittivity and the bonds.", "properties": {}}, "known_limit": "Where our DFT code holds a lanthanide's 4f shell in the core, it uses pslibrary's PAW files with an added f projector. That projector was set by agreement with VASP, so a repeat in VASP isn't wholly independent.", "caveats": ["The potential feels no long-range field, and it sets where the ions near the interface end up, and so the interface's dipole. Melting eight pairs again in r²SCAN moved their mean barriers by up to 0.7 eV, and the standard errors leave that out.", "A stack has a gap if r²SCAN gives it over 0.3 eV at its one k-point. The others are averaged in, and the mean is unsound if they are the majority.", "The learned potential treated Pr as La. DFT has Pr with its 4f shell in the core, so the edges leave out any 4f levels.", "By our own rule, a cell is partly crystallised if its cations' strongest Bragg peak is over half a perfect crystal's. Glassy ones have 0.15 to 0.4 of it, and some lie between.", "The hybrid's gaps of these glasses can miss those of real films by about 2 eV either way. Silica's is 9.9 eV against a measured 8.9 (Afanas'ev and Stesmans, 2000)."], "percent_of_stacks_with_a_gap": 100.0, "channel_gap_ev": 1.117, "values": {"electron_barrier_ev": 1.783, "hole_barrier_ev": 2.85, "insulator_gap_ev": 5.751, "density_g_cm3": 5.242, "optical_permittivity": 3.567}, "standard_errors_of_sampling": {"electron_barrier_ev": 0.115, "hole_barrier_ev": 0.071, "insulator_gap_ev": 0.101, "density_g_cm3": 0.074, "optical_permittivity": 0.044}, "standard_deviation_between_stacks_ev": 0.197, "with_the_glass_edges_from": {"r2scan": {"electron_barrier_ev": 1.211, "hole_barrier_ev": 1.671}, "hse06": {"electron_barrier_ev": 1.481, "hole_barrier_ev": 2.373}, "dielectric_dependent_pbe0_at_rest": {"electron_barrier_ev": 1.93, "hole_barrier_ev": 2.933}}, "partly_crystallised_but_counted_with_the_rest": {"stacks": "0 of 10", "cells_of_the_glass": "0 of 6"}, "definitions": "The barrier for holes is the channel's valence edge less the insulator's, and that for electrons is the insulator's conduction edge less the channel's. By our own rule, the glass's valence edge passes over one filled level for every 20 anions, which in oxides usually puts it 0.2 to 0.7 eV under the highest, and with nitrogen can put it further. Its conduction edge passes over up to as many empty levels that are spread over fewer than ten atoms.", "run_times": ["r²SCAN and HSE06 on the channel's crystal in our DFT code (8 atoms): 26 s on 16 vCPUs (Intel Xeon).", "melt, quench and vibrations of the glass with PET-MAD, 6 runs (100 atoms): 1,958 to 5,308 s each on 4 vCPUs (AMD EPYC).", "r²SCAN relaxation of the glass in our DFT code, 6 runs (100 atoms): 185 to 759 s each on 16 vCPUs (AMD EPYC, Intel Xeon).", "levels of the glass in our DFT code, once with HSE06 and twice with dielectric-dependent PBE0, 6 runs (100 atoms): 222 to 476 s each on 16 vCPUs (AMD EPYC, Intel Xeon).", "melt and quench of the insulator on the channel with PET-MAD, 10 runs (219 atoms): 736 to 1,455 s each on 16 vCPUs (AMD EPYC, Intel Xeon).", "r²SCAN relaxation of the stack in our DFT code, 10 runs (219 atoms): 156 to 563 s each on 16 vCPUs (AMD EPYC, Intel Xeon)."]}